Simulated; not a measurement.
{"property": "capture of carriers at a defect's level", "host": "rock-salt MgO", "formula": "MgO", "space_group": "Fm-3m", "defect": "Ag on a site of Mg", "symbol": "Ag_Mg", "level": "(+2/+1)", "series": ["Capture at the levels of Ag_Mg in rock-salt MgO", "Capture at the (+2/+1) level of Ag_Mg in rock-salt MgO, alone and with a neighbouring defect", "Capture at the (+2/+1) level of defects on a site of Mg in rock-salt MgO", "Capture at the (+2/+1) level of Ag on a cation's site, in several hosts"], "method": "Every value is calculated by DFT, and not measured, in our plane-wave PAW DFT code. Each is under its method's name: the screened hybrid HSE06; DD-r²SCAN, which is r²SCAN with a share of 1/ε∞ = 0.333 of unscreened exact exchange; the middle-range hybrid HISS; or plain r²SCAN, whose gap is too narrow. The cell has 160 sites, on r²SCAN's lattice, with one mean-value k-point and smooth cutoffs centred on 510 eV (HSE06 and HISS) and 540 eV (DD-r²SCAN and r²SCAN). Each charge's start came from a search of many sites, shapes and spins in r²SCAN and HSE06. HSE06 relaxed those starts. To find two states that a downhill path joins, one charge's structure is then given the other charge and relaxed. Each method relaxed both states at those spins, and followed each along the line through the minima, with closed shells kept unpolarised. Lower electronic states were searched for at both minima's structures, and not at the other points. The points take a looser SCF tolerance than the default, which moved a test's energy by under 0.2 meV. Where the carrier leaves its orbital on the defect, the difference of the two curves is extended as a straight line. Levels have Kumagai and Oba's correction (Phys. Rev. B 89, 195205), and count from that method's own band edges. The ions beyond the cell are added, as a second vibration that a point charge displaces, to the relaxation energies, Huang–Rhys factors, light, barriers and cross-sections. Cross-sections follow Alkauskas, Yan and Van de Walle (Phys. Rev. B 90, 075202), on each method's anharmonic curves. All take HSE06's electron–phonon coupling with the bands within 26 meV of the edge, uncorrected for the cell's charge, and a point charge's Sommerfeld factor at HSE06's harmonic mean mass. That analysis is by our own code. There is no spin–orbit coupling, dispersion term, vibrational entropy or narrowing of the gap by vibrations.", "lab_check": {"result": "This kind missed most of the marks that were set before it was compared with measurements. Only its levels passed. The figures are HSE06's, mostly for Si, Ge and GaN, and no gate oxide or silicon nitride was checked.", "levels": "Passed in HSE06 and DD-r²SCAN, and missed in the other two. 55 of 57 were found, and missed by 0.13 eV on average (10% of the gap), and by up to 0.67. DD-r²SCAN's missed by 0.13, HISS's by 0.18 and r²SCAN's by 0.28. Differences within a host missed by 0.14 eV, which is 90% of their mean size, though those over 0.2 eV had the right sign in 93% of pairs. The only three in oxides (Ga₂O₃ and ZnO) were all about 0.4 eV too shallow (34 to 71% of their depth). HSE06's gaps of GaN and AlN are 8% too narrow, and the other hybrids' 5 to 16% too wide. Oxides' gaps may be further off.", "relaxation_energies": "Missed. 20 were too large by 0.17 eV on average (53% of the measured mean), as an offset and not a factor, and the other hybrids' were larger still. In GaN about 0.07 eV of that comes from how the measured ones are defined. Changes within a host were good to 28%, and those over 0.1 eV had the right sign in 96% of pairs. Ten phonon energies were 37% too low, largely as they leave out the ions beyond the cell.", "light": "Missed. All 16 energies were too low, by 0.45 eV on average (17%; DD-r²SCAN's missed by 12% and HISS's by 11%) and by up to 1.3 in ZnO, though changes over 0.2 eV within a host all had the right sign. Ten widths in GaN were within 11% on average, but their order was unreliable.", "cross_sections": "Missed badly. 30 of 44 got a value. The 16 that release under three times their relaxation energy were off by a median factor of 10, and by up to 10⁵. The other 14 were off by a median factor of about 6,000, and by up to 10¹⁰ or more, nearly all too low, as were all 7 at attractive centres.", "barriers": "Missed. The cross-sections' own had a value for only 11, which missed by 0.02 eV on average, or as much as their size. Of the 16 classical barriers on the curves, 8 were under 0.1 eV, and the rest were 0.12 to 2.3 eV. So a high barrier or a small cross-section here doesn't show that the real capture is slow."}, "known_error": "A random sample, of 69 levels of 25 defects, was repeated in HSE06 in a cell about twice as large, at one k-point. In gaps over 2 eV the levels moved by 0.3% of the gap on average, the relaxation energies by 1.5% of their mean and the barriers by 5% of theirs. In narrower gaps those were 1.3%, 7% and 27%, the last mostly in a few cases. Cross-sections typically moved under twofold, but at worst by over 10⁵ (in Ge). By the later, fuller set of those repeats, about one in nine distances between the minima, and one in seven Huang–Rhys factors, moved by 10% or more. Searching 26 crossings in all coordinates changed their barriers by about 20% of their mean, and lowered 5 by over 0.1 eV. In a small cell, VASP's HSE06 repeated 172 sums of the two relaxation energies to 0.3% of their mean in the wider gaps, and to 0.5% in the narrower. In one more it ended in another electronic state, and was 55% higher. A barrier that rests on an extended curve is rough. Searching 47 defects again, with three times the random moves, found a state that was over 0.1 eV lower at 5 of their 154 stable charges (3%), all in oxides.", "definitions": "Q is the mass-weighted distance along the straight line from the higher charge's minimum (x = 0) to the lower's (x = 1). A charge's relaxation energy is its energy at the other's structure above its own minimum. Its phonon energy is from the cell's curvature along Q about that minimum, and its Huang–Rhys factor counts the phonons in its relaxation. A barrier on the curves is the least classical energy at which the two states meet, with the carrier at its band's edge. Tunnelling or a crossing off the line can make a real activation energy far lower, and a repulsive centre's field adds to it. Marcus's is (released − λ)²/4λ, for the mean relaxation energy λ, where the two are within twofold. A capture is inverted if it releases more than the final charge's relaxation energy. Light's energies are vertical ones, between the level and that band's edge. They're given where they lie in the gap and both charges keep the carrier on the defect, and don't show that it glows. A width is at half height, for a Gaussian. It takes one vibration along the line for all those in the cell, and so is narrower than they would give wherever soft and stiff ones both take part. A cross-section is for direct capture by many phonons alone, into one final structure, and is the coefficient over √(3kT/m), with the density-of-states mass. It leaves out capture through excited or hydrogen-like states, other vibrations, Auger capture and light, so a real one can be far larger. The carrier is taken to be in its band, though many oxides trap holes by themselves. A host's atom between the sites, with an empty site beside it, has sometimes just swung aside by about 1 Å, with its bonds whole. A small v is a vacancy.", "notes_with_values_in_HSE06_unless_they_name_another_method": ["Some of these results are doubtful; see the notes after them."], "band_gap_eV": {"HSE06": 6.54, "DD-r²SCAN": 8.62, "HISS": 7.81, "r²SCAN": 5.69}, "level_above_valence_band_eV": {"HSE06": 0.35, "DD-r²SCAN": 1.03, "HISS": 0.65, "r²SCAN": -0.15}, "distance_between_the_minima_u½Å": {"HSE06": 1.3, "DD-r²SCAN": 1.36, "HISS": 1.36, "r²SCAN": 1.15}, "longest_move_of_an_atom_Å": {"HSE06": 0.13, "DD-r²SCAN": 0.14, "HISS": 0.14, "r²SCAN": 0.11}, "part_of_each_relaxation_energy_from_ions_beyond_the_cell_eV": 0.42, "states": [{"charge": 2, "net_spin_μB": 1, "structure_in_HSE06": "One Ag lies on a 6-fold site of Mg, with 6 O at 2.02 to 2.17 Å.", "relaxation_is_a_rough_one_from_an_extended_curve_in": "r²SCAN", "relaxation_energy_eV": {"HSE06": 1.08, "DD-r²SCAN": 1.2, "HISS": 1.24, "r²SCAN": 0.89}, "phonon_energy_meV": {"HSE06": 62, "DD-r²SCAN": 65, "HISS": 66, "r²SCAN": 55}, "Huang_Rhys_factor": {"HSE06": 15.0, "DD-r²SCAN": 17.0, "HISS": 17.0, "r²SCAN": 13.0}}, {"charge": 1, "net_spin_μB": 2, "structure_in_HSE06": "One Ag lies on a 6-fold site of Mg, with 6 O at 2.15 Å.", "relaxation_energy_eV": {"HSE06": 1.3, "DD-r²SCAN": 1.41, "HISS": 1.43, "r²SCAN": 1.08}, "phonon_energy_meV": {"HSE06": 64, "DD-r²SCAN": 65, "HISS": 66, "r²SCAN": 63}, "Huang_Rhys_factor": {"HSE06": 18.0, "DD-r²SCAN": 20.0, "HISS": 20.0, "r²SCAN": 15.0}}], "electron_capture": {"reaction": "Ag_Mg(+2) + e⁻ → Ag_Mg(+1)", "centre": "attractive", "energy_released_eV": {"HSE06": 6.19, "DD-r²SCAN": 7.6, "HISS": 7.16, "r²SCAN": 5.85}, "barrier_on_the_curves_eV": {"HSE06": "over 2.5", "DD-r²SCAN": "over 2.5", "HISS": "over 2.5", "r²SCAN": "over 2.5"}, "Marcus's_barrier_eV": {"HSE06": "over 2.5", "DD-r²SCAN": "over 2.5", "HISS": "over 2.5", "r²SCAN": "over 2.5"}, "emitted_light_eV": {"HSE06": 4.89, "DD-r²SCAN": 6.18, "HISS": 5.72, "r²SCAN": 4.77}, "its_width_at_0_K_eV": {"HSE06": 0.75, "DD-r²SCAN": 0.79, "HISS": 0.79, "r²SCAN": 0.7}, "doubts_on_the_cross_section": "In HSE06 the capture releases over three times its relaxation energy, where one vibration gives far too little, and other routes usually take over. An attractive centre often captures much faster through its hydrogen-like states.", "direct_multiphonon_cross_section_at_300_K_cm²": {"HSE06": "under 1e-24", "DD-r²SCAN": "under 1e-24", "HISS": "under 1e-24", "r²SCAN": "under 1e-24"}, "in_HSE06": {"coupling_eV_per_u½Å": 0.0008, "coupling_taken_at": "Ag_Mg(+2)", "Sommerfeld_factor_at_300_K": 20.0}}, "hole_capture": {"reaction": "Ag_Mg(+1) + h⁺ → Ag_Mg(+2)", "centre": "repulsive", "energy_released_eV": {"HSE06": 0.35, "DD-r²SCAN": 1.03, "HISS": 0.65, "r²SCAN": -0.15}, "barrier_rests_on_an_extended_curve_in": "DD-r²SCAN", "barrier_on_the_curves_eV": {"DD-r²SCAN": 0.01, "HISS": 0.08}, "Marcus's_barrier_eV": {"HSE06": 0.15, "DD-r²SCAN": 0.02, "HISS": 0.09, "r²SCAN": 0.33}, "absorbed_light_that_frees_the_carrier_eV": {"HSE06": 1.65, "DD-r²SCAN": 2.44, "HISS": 2.09, "r²SCAN": 0.92}, "doubts_on_the_cross_section": "The coupling along the line is very weak, as it is where symmetry forbids it, so other vibrations, or a band just past the edge, may carry the capture. With the coupling at Ag_Mg(+1) instead, HSE06 gives under 1e-24 cm², though that coupling may be another orbital's.", "direct_multiphonon_cross_section_at_300_K_cm²": {"HSE06": 4.7e-23, "DD-r²SCAN": 3.5e-21, "HISS": 4.1e-22, "r²SCAN": "under 1e-24"}, "its_range_among_the_hybrids_in_decades": 1.9, "in_HSE06": {"coupling_eV_per_u½Å": 0.0009, "coupling_taken_at": "Ag_Mg(+2)", "Sommerfeld_factor_at_300_K": 0.0013, "coefficient_at_300_K_cm³_per_s": 3.6e-16, "cross_section_cm²": {"150 K": 3.1e-24, "450 K": 2.4e-22}, "its_activation_energy_near_300_K_eV": 0.11}}, "agreement_between_methods": {"the_level_lies": {"in the gap's lower half": "HSE06, DD-r²SCAN and HISS", "outside the gap": "r²SCAN"}, "the_lower_barrier_on_the_curves_is": {"the hole's": "HSE06, DD-r²SCAN, HISS and r²SCAN"}, "the_electron's_capture_is": {"inverted": "HSE06, DD-r²SCAN, HISS and r²SCAN"}, "the_hole's_capture_is": {"not inverted": "HSE06, DD-r²SCAN, HISS and r²SCAN"}, "range_of_λ_among_the_hybrids_as_percent_of_its_mean": 11}, "atoms_in_HSE06": {"orbital_that_takes_the_carrier": "By Löwdin's projections at x = 0.5 and one k-point, which can make like atoms differ, it has 30% on Ag1 (mostly d), 15% on O4 (mostly p), 15% on O3 (mostly p), 15% on O2 (mostly p) and 15% on O1 (mostly p), and 1% on the half of the atoms that is furthest from the defect.", "bonds_and_near_distances_that_change_most_Å_from_+2_to_+1": ["O1–Mg3 2.269 → 2.107", "Mg1–O3 2.269 → 2.106", "Mg4–O2 2.269 → 2.107", "Mg2–O4 2.269 → 2.106", "O1–Ag1 2.016 → 2.147", "O2–Ag1 2.016 → 2.146"], "columns": "atom | place at x = 0, in Å from the defect's middle | move to x = 1, in Å | moments at x = 0 and 1, in μB | Bader charges likewise", "nearest_atoms": ["Ag1 | 0.00 0.00 0.00 | 0.00 0.00 0.00 | 0.31 0.77 | 1.34 1.15", "O1 | 0.00 -2.02 0.00 | 0.00 -0.13 0.00 | 0.04 0.18 | -1.39 -1.52", "O2 | 0.00 2.02 0.00 | 0.00 0.13 0.00 | 0.04 0.18 | -1.39 -1.52", "O3 | 0.00 0.00 2.02 | 0.00 0.00 0.13 | 0.04 0.18 | -1.39 -1.52", "O4 | 0.00 0.00 -2.02 | 0.00 0.00 -0.13 | 0.04 0.18 | -1.39 -1.52", "O5 | -2.17 0.00 0.00 | 0.03 0.00 0.00 | 0.23 0.18 | -1.48 -1.52", "O6 | 2.17 0.00 0.00 | -0.03 0.00 0.00 | 0.23 0.18 | -1.48 -1.52", "Mg1 | 0.00 0.00 4.28 | 0.00 0.00 -0.03 | 0.00 0.01 | 1.74 1.74", "Mg2 | 0.00 0.00 -4.28 | 0.00 0.00 0.03 | 0.00 0.01 | 1.74 1.74", "Mg3 | 0.00 -4.29 0.00 | 0.00 0.03 0.00 | 0.00 0.01 | 1.74 1.74", "Mg4 | 0.00 4.29 0.00 | 0.00 -0.03 0.00 | 0.00 0.01 | 1.74 1.74"]}, "curves_in_HSE06": {"columns": "x | Q in u½Å | the cell's energy in eV above its own minimum, of Ag_Mg(+2) | of Ag_Mg(+1). Brackets mark a point that the curve leaves out, as one charge's electrons are changing their state there or before it, and a dash one that wasn't obtained.", "points": ["-1.61 | -2.09 | 2.632 | 6.969", "-1.22 | -1.59 | 1.427 | 4.849", "-0.83 | -1.09 | 0.624 | 3.172", "-0.43 | -0.56 | 0.158 | 1.864", "0.00 | 0.00 | 0.000 | 0.878", "0.25 | 0.33 | 0.047 | 0.486", "0.50 | 0.65 | 0.181 | 0.213", "0.75 | 0.98 | 0.392 | 0.053", "1.00 | 1.30 | (0.660) | 0.000", "1.41 | 1.83 | (0.956) | 0.137", "1.85 | 2.41 | – | 0.601", "2.30 | 3.00 | – | 1.407", "2.75 | 3.59 | – | 2.602"]}, "host_crystal": {"primitive_cell_Å": ["2.1019 -2.1019 0.0000", "-2.1019 0.0000 -2.1019", "2.1019 2.1019 0.0000"], "supercell_matrix": [[1, 4, 5], [-1, -2, 3], [3, -2, -1]], "nearest_image_Å": 12.6, "means_over_directions_in_r²SCAN": {"optical_permittivity": 3.01, "static_permittivity": 9.8, "mean_longitudinal_optical_phonon_meV": 89}, "masses_of_one_band_and_valley_in_HSE06": {"electron": {"density_of_states": 0.36, "harmonic_mean": 0.36}, "hole": {"density_of_states": 2.3, "harmonic_mean": 0.86}}}, "notes_on_the_results": {"notes_with_values_in_HSE06_unless_they_name_another_method": ["In HSE06, DD-r²SCAN and HISS the carrier changes its orbital on the defect between the minima. The curves keep to one orbital, so barriers beyond that change are less sure.", "In r²SCAN the level lies outside the gap, so one of the two charges would give up its carrier to a band."]}, "run_times": ["HSE06 relaxation and search for lower electronic states in our DFT code, 3 runs (160 atoms): 19 to 36 s each on one H100.", "HSE06 in our DFT code: both charges' relaxations, the points of both curves, and the searches for lower electronic states (160 atoms): 231 s on one H100.", "HSE06 relaxation of the perfect supercell, and band edges in the primitive cell, in our DFT code (160 atoms): 14 s on one H200.", "HSE06 electron–phonon couplings with the band edges in our DFT code (160 atoms): 141 s on one H100.", "DD-r²SCAN in our DFT code: both charges' relaxations, the points of both curves, and the searches for lower electronic states (160 atoms): 280 s on one H100.", "DD-r²SCAN relaxation of the perfect supercell, and band edges in the primitive cell, in our DFT code (160 atoms): 20 s on one H200.", "HISS in our DFT code: both charges' relaxations, the points of both curves, and the searches for lower electronic states (160 atoms): 222 s on one H100.", "HISS relaxation of the perfect supercell, and band edges in the primitive cell, in our DFT code (160 atoms): 35 s on one H200.", "r²SCAN in our DFT code: both charges' relaxations, the points of both curves, and the searches for lower electronic states (160 atoms): 879 s on 32 vCPUs (AMD EPYC 9755).", "r²SCAN relaxation of the perfect supercell, and band edges in the primitive cell, in our DFT code (160 atoms): 13 s on 32 vCPUs (AMD EPYC)."]}